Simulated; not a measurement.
{"material": "amorphous SiO₂/largely crystalline HfO₂ with an oxide layer of 75% Cs and 25% Mg", "family": "dipole layers between amorphous silica and largely crystalline hafnia", "design": {"dopant": "Cs", "codopant": "Mg", "share": 25}, "added_cations_1e14_per_cm2": {"Cs": 5.44, "Mg": 1.81}, "method": "Learned potentials made this structure. NEP89 quenched the two films, and PET-MAD relaxed them, and then, with every mass set to 25 u, melted the middle of the stack at 5000 K, held it at 3200 K for 4.5 ps, cooled it to 1400 K in 9 ps and then to 100 K, and relaxed it. r²SCAN at 500 eV (PAW, Γ point, dipole correction) then relaxed it for up to 12 steps, towards 0.12 eV/Å. Atoms tagged 0 stayed where the potentials put them, and those tagged 2 moved as one body. The undoped stacks' and crystalline oxides' values were calculated beforehand in the DFT code, with the same PAW files. A threshold shift is the vacuum step of a blank, which is the same stack with a layer of HfO₂, less this stack's.", "check_against_measurements": "This method missed its check: for six elements, differences between mean shifts were 0.32 V off, where 0.25 was allowed and predicting no change gives 0.44. That supports a large change's direction, and not its size. The other quantities are unchecked. No measured shift was compared for Cs.", "limits": "There is no silicon channel, gate metal or fixed charge, and the layer was put at the interface by hand. The potentials have no explicit long-range electrostatics. PET-MAD's energies favour large dipoles more than r²SCAN's do, so it probably exaggerates differences between layers. The slab's free faces can set its gap. The melt's height is fixed by an assumed volume for each oxide, which the added thickness mostly repeats.", "note": "This is one small glass. Its step scatters from glass to glass by 0.6 to 1.2 V, depending on the layer, so only the mean of many is a prediction. A state's shares are as the DFT code divides it among the atoms, and another division would give other shares.", "zero_of_the_shifts": "The blank only adds HfO₂ to HfO₂, which should shift nothing, yet its vacuum step lies 0.26 ± 0.05 V from that of the stack with no layer, for an unknown cause. So the zero of these shifts is unsure by about that much, and those from the blank were mostly more negative than the measured ones.", "threshold_shift_of_all_cells_V": {"mean": -1.752, "standard_error": 0.116, "cells": 122, "mean_from_the_stack_with_no_layer": -1.481}, "r2SCAN": {"vacuum_step_hafnia_less_silica_eV": 0.395, "slab_gap_eV": 1.892, "highest_filled_state_shares": {"O": 0.88, "Si": 0.0, "Hf": 0.0, "Mg": 0.03, "Cs": 0.08}, "lowest_empty_state_shares": {"O": 0.67, "Si": 0.31, "Hf": 0.0, "Mg": 0.0, "Cs": 0.02}, "threshold_shift_V": -2.022, "largest_force_left_eV_per_angstrom": 0.101, "dopants": {"Cs": {"effective_coordination_number": 5.85, "oxygen_bond_angstrom": 3.148, "share_of_its_oxygens_on_Si": 0.44, "share_of_its_oxygens_on_Hf": 0.52}, "Mg": {"effective_coordination_number": 3.92, "oxygen_bond_angstrom": 1.963, "share_of_its_oxygens_on_Si": 0.14, "share_of_its_oxygens_on_Hf": 0.71}}, "Si_O_Si_bridges": 47, "oxygens_on_one_Si": 2, "O_O_bonds": 0}, "structure_from_the_learned_potentials": {"cell_angstrom": [10.5, 10.5, 30.0], "elements": "O O O Si O Si Si Si O O O O O O Si O Si Si O O O O O O Si O Si O O Si Si Si O Si O O O Si Si O O O O O O O O Si O O O Si O Si O O O O O O Si O Si O Si O Si O Si O Si O O O O O O O Hf O O O O O O Hf Hf Hf O Hf O Hf O O Hf O O O O O O O O O O Hf O O Hf O O O O Hf O Hf Hf O O O O Hf O Hf O O Hf O O O Hf Hf O O Hf Hf Hf Hf O Hf Hf O O Hf O O Mg Cs O Cs Cs Cs Mg Cs O Cs O", "tags": "1010001111111110011110001100010101011111001110111010111000000010011100001121121121221222111112221212112112221122111122222121122111112122222122211111111111111", "positions_angstrom": [[6.101, 7.833, 14.203], [4.009, 0.845, 5.801], [1.844, 1.47, 12.094], [4.506, 9.771, 5.916], [3.148, 3.468, 6.268], [2.521, 4.906, 6.864], [3.084, 4.823, 9.761], [9.262, 2.952, 9.326], [7.336, 0.506, 11.462], [9.93, 5.951, 11.86], [9.772, 1.989, 12.396], [2.47, 9.442, 11.92], [1.606, 5.369, 10.168], [7.361, 6.105, 12.558], [6.004, 1.4, 11.82], [4.399, 2.02, 8.161], [7.486, 9.611, 6.107], [4.111, 2.045, 9.708], [4.577, 0.724, 12.421], [3.367, 0.666, 10.135], [5.339, 7.527, 11.629], [7.993, 0.663, 5.966], [10.472, 0.589, 6.35], [8.596, 8.468, 5.693], [6.543, 7.506, 12.751], [4.374, 5.509, 10.452], [9.773, 7.464, 6.249], [3.448, 8.718, 5.204], [9.188, 4.302, 8.378], [3.074, 0.446, 11.705], [3.411, 1.947, 6.863], [8.838, 5.714, 13.097], [0.634, 7.739, 5.359], [0.664, 2.533, 11.662], [2.069, 1.305, 7.521], [3.31, 7.837, 10.03], [1.861, 6.86, 12.167], [7.473, 9.537, 10.784], [0.971, 5.536, 11.668], [8.262, 3.153, 10.611], [2.666, 6.396, 6.156], [0.243, 10.16, 8.746], [8.743, 9.1, 9.878], [3.112, 3.251, 10.113], [9.272, 6.393, 14.454], [9.349, 5.873, 6.176], [6.08, 9.65, 9.919], [2.097, 8.075, 11.064], [0.672, 8.178, 10.302], [8.902, 1.745, 8.244], [5.498, 2.196, 10.512], [9.834, 4.478, 6.889], [1.109, 4.003, 12.273], [8.363, 2.88, 12.233], [0.22, 2.666, 10.078], [1.863, 9.152, 7.045], [10.144, 7.732, 7.825], [6.03, 9.548, 5.334], [9.42, 3.087, 6.084], [0.948, 4.583, 7.038], [9.185, 1.55, 6.644], [3.348, 5.159, 8.222], [4.755, 7.07, 10.212], [7.209, 9.273, 7.67], [2.166, 7.961, 5.93], [6.863, 2.42, 12.784], [10.152, 8.724, 9.152], [8.711, 4.088, 13.237], [1.078, 0.036, 7.406], [4.611, 9.432, 7.513], [5.838, 8.989, 8.468], [5.655, 7.423, 8.856], [0.527, 2.566, 19.061], [3.014, 3.991, 20.563], [1.688, 4.314, 24.743], [5.761, 4.368, 21.172], [8.865, 6.331, 19.672], [4.127, 0.805, 24.793], [9.645, 4.232, 19.157], [10.154, 7.912, 17.2], [1.723, 2.567, 22.786], [8.242, 4.186, 20.755], [1.687, 0.814, 24.74], [6.939, 7.808, 24.744], [0.458, 0.806, 21.158], [5.564, 4.308, 23.27], [0.316, 4.31, 23.268], [8.232, 6.057, 24.368], [0.498, 4.358, 21.086], [7.181, 5.908, 20.693], [8.482, 2.562, 18.927], [1.858, 5.863, 20.72], [6.144, 7.772, 21.063], [4.129, 4.307, 24.794], [5.564, 0.806, 23.271], [9.377, 0.81, 24.796], [5.996, 5.957, 19.034], [1.725, 9.558, 22.786], [9.54, 0.424, 17.349], [9.38, 4.309, 24.793], [3.858, 7.587, 17.429], [0.78, 7.728, 21.016], [9.696, 2.561, 22.978], [1.588, 5.932, 15.912], [0.855, 9.64, 18.997], [8.231, 9.556, 24.369], [9.701, 9.562, 22.98], [4.448, 2.556, 22.98], [6.953, 9.746, 20.617], [9.448, 4.767, 17.315], [6.974, 6.059, 22.784], [9.699, 6.059, 22.974], [3.522, 8.684, 20.34], [4.624, 4.363, 19.374], [5.959, 9.41, 18.91], [2.596, 6.032, 17.516], [8.23, 2.558, 24.37], [4.449, 9.556, 22.978], [6.975, 9.553, 22.787], [6.939, 4.311, 24.74], [1.689, 7.807, 24.737], [7.037, 2.507, 20.527], [1.725, 6.055, 22.781], [9.663, 0.866, 19.209], [3.495, 6.205, 19.654], [4.449, 6.056, 22.977], [0.313, 0.812, 23.27], [5.787, 0.825, 21.181], [5.729, 2.776, 19.026], [0.977, 5.98, 18.889], [1.97, 9.768, 20.661], [1.719, 2.462, 20.675], [9.381, 7.807, 24.79], [8.218, 0.855, 20.681], [0.316, 7.808, 23.265], [5.567, 7.806, 23.27], [2.98, 6.056, 24.366], [2.979, 2.558, 24.369], [4.129, 7.806, 24.794], [10.098, 7.842, 19.18], [2.98, 9.555, 24.368], [6.973, 2.557, 22.788], [6.936, 0.807, 24.74], [4.82, 7.79, 19.189], [1.647, 10.33, 15.63], [3.696, 4.403, 17.572], [0.519, 9.717, 16.982], [10.239, 9.483, 13.568], [8.726, 9.184, 19.647], [6.776, 4.51, 16.095], [3.326, 8.234, 14.627], [3.984, 0.825, 17.516], [10.181, 6.2, 16.178], [7.438, 9.039, 16.444], [7.584, 8.598, 12.074], [0.716, 2.669, 15.74], [2.897, 0.976, 20.208]]}, "structure_after_r2SCAN": {"cell_angstrom": [10.5, 10.5, 30.0], "elements": "O O O Si O Si Si Si O O O O O O Si O Si Si O O O O O O Si O Si O O Si Si Si O Si O O O Si Si O O O O O O O O Si O O O Si O Si O O O O O O Si O Si O Si O Si O Si O Si O O O O O O O Hf O O O O O O Hf Hf Hf O Hf O Hf O O Hf O O O O O O O O O O Hf O O Hf O O O O Hf O Hf Hf O O O O Hf O Hf O O Hf O O O Hf Hf O O Hf Hf Hf Hf O Hf Hf O O Hf O O Mg Cs O Cs Cs Cs Mg Cs O Cs O", "tags": "1010001111111110011110001100010101011111001110111010111000000010011100001121121121221222111112221212112112221122111122222121122111112122222122211111111111111", "positions_angstrom": [[6.113, 7.755, 14.201], [4.009, 0.845, 5.801], [1.86, 1.455, 12.055], [4.506, 9.771, 5.916], [3.148, 3.468, 6.268], [2.521, 4.906, 6.864], [3.096, 4.809, 9.762], [9.27, 2.952, 9.332], [7.36, 0.514, 11.426], [9.945, 5.916, 11.814], [9.784, 1.982, 12.377], [2.501, 9.422, 11.909], [1.616, 5.35, 10.148], [7.396, 6.099, 12.478], [6.027, 1.396, 11.81], [4.399, 2.02, 8.161], [7.486, 9.611, 6.107], [4.124, 2.03, 9.715], [4.601, 0.722, 12.409], [3.393, 0.646, 10.132], [5.347, 7.51, 11.622], [7.993, 0.663, 5.966], [10.472, 0.589, 6.35], [8.596, 8.468, 5.693], [6.558, 7.475, 12.745], [4.391, 5.487, 10.44], [9.773, 7.464, 6.249], [3.448, 8.718, 5.204], [9.188, 4.302, 8.378], [3.095, 0.428, 11.707], [3.411, 1.947, 6.863], [8.856, 5.712, 13.068], [0.634, 7.739, 5.359], [0.676, 2.517, 11.655], [2.069, 1.305, 7.521], [3.317, 7.811, 10.021], [1.885, 6.827, 12.146], [7.481, 9.53, 10.786], [0.988, 5.512, 11.653], [8.273, 3.158, 10.607], [2.666, 6.396, 6.156], [0.243, 10.16, 8.746], [8.746, 9.076, 9.875], [3.122, 3.237, 10.099], [9.296, 6.411, 14.404], [9.349, 5.873, 6.176], [6.09, 9.657, 9.908], [2.113, 8.059, 11.07], [0.701, 8.172, 10.283], [8.902, 1.745, 8.244], [5.516, 2.191, 10.5], [9.834, 4.478, 6.889], [1.145, 3.982, 12.251], [8.381, 2.877, 12.232], [0.23, 2.657, 10.063], [1.863, 9.152, 7.045], [10.144, 7.732, 7.825], [6.03, 9.548, 5.334], [9.42, 3.087, 6.084], [0.948, 4.583, 7.038], [9.185, 1.55, 6.644], [3.348, 5.159, 8.222], [4.763, 7.052, 10.215], [7.209, 9.273, 7.67], [2.166, 7.961, 5.93], [6.885, 2.405, 12.777], [10.16, 8.719, 9.165], [8.729, 4.086, 13.222], [1.078, 0.036, 7.406], [4.611, 9.432, 7.513], [5.838, 8.989, 8.468], [5.655, 7.423, 8.856], [0.455, 2.57, 19.023], [2.921, 3.976, 20.542], [1.613, 4.305, 24.726], [5.676, 4.36, 21.148], [8.78, 6.328, 19.662], [4.052, 0.796, 24.776], [9.567, 4.231, 19.154], [10.069, 7.898, 17.19], [1.648, 2.558, 22.769], [8.156, 4.178, 20.735], [1.612, 0.804, 24.722], [6.865, 7.799, 24.727], [0.368, 0.805, 21.131], [5.49, 4.299, 23.253], [0.241, 4.301, 23.25], [8.158, 6.048, 24.35], [0.412, 4.35, 21.062], [7.097, 5.897, 20.676], [8.403, 2.556, 18.908], [1.772, 5.854, 20.705], [6.049, 7.757, 21.043], [4.055, 4.298, 24.777], [5.489, 0.797, 23.254], [9.302, 0.8, 24.778], [5.921, 5.934, 19.011], [1.65, 9.549, 22.768], [9.476, 0.422, 17.328], [9.305, 4.3, 24.776], [3.809, 7.563, 17.425], [0.693, 7.72, 20.994], [9.621, 2.552, 22.96], [1.549, 5.93, 15.902], [0.772, 9.631, 18.979], [8.156, 9.547, 24.352], [9.626, 9.553, 22.963], [4.373, 2.547, 22.963], [6.876, 9.734, 20.606], [9.37, 4.761, 17.299], [6.9, 6.05, 22.767], [9.624, 6.05, 22.957], [3.423, 8.677, 20.306], [4.542, 4.342, 19.367], [5.884, 9.387, 18.892], [2.53, 6.025, 17.521], [8.155, 2.549, 24.353], [4.374, 9.546, 22.96], [6.901, 9.544, 22.769], [6.864, 4.302, 24.723], [1.614, 7.798, 24.72], [6.955, 2.493, 20.506], [1.65, 6.046, 22.764], [9.588, 0.858, 19.193], [3.422, 6.19, 19.655], [4.375, 6.047, 22.96], [0.238, 0.803, 23.253], [5.715, 0.815, 21.154], [5.651, 2.769, 18.994], [0.9, 5.966, 18.873], [1.881, 9.761, 20.648], [1.631, 2.453, 20.655], [9.306, 7.798, 24.773], [8.139, 0.846, 20.656], [0.241, 7.799, 23.248], [5.493, 7.797, 23.253], [2.905, 6.047, 24.349], [2.904, 2.549, 24.352], [4.054, 7.797, 24.777], [10.014, 7.837, 19.17], [2.906, 9.546, 24.351], [6.898, 2.548, 22.77], [6.861, 0.798, 24.723], [4.748, 7.773, 19.194], [1.564, 10.257, 15.574], [3.604, 4.382, 17.564], [0.458, 9.694, 16.966], [10.252, 9.463, 13.668], [8.642, 9.179, 19.623], [6.712, 4.438, 16.191], [3.302, 8.179, 14.656], [3.917, 0.76, 17.484], [10.142, 6.193, 16.18], [7.372, 9.052, 16.458], [7.563, 8.609, 12.08], [0.676, 2.605, 15.808], [2.797, 0.968, 20.173]]}, "run_times": ["melt and quench of 2 cells with the learned potential PET-MAD, 64 runs (157 atoms): 2,923 to 5,324 s each on 4 vCPUs (AMD EPYC, Intel Xeon).", "r²SCAN relaxation, 126 runs (157 atoms): 111 to 1,093 s each on 16 vCPUs (AMD EPYC, Intel Xeon).", "HSE06 single point, 4 runs (157 atoms): 379 to 848 s each on 16 vCPUs (AMD EPYC, Intel Xeon)."]}